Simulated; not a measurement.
{"formula": "Cs3Dy2YS6", "space_group": "C2/m", "property": "band gap", "method": {"name": "HSE06, without phonons or spin–orbit coupling", "program": "our DFT code", "known_error": "In our tests on six semiconductors with 4f electrons in the core, HSE06's gap was narrower than the measured one, mostly an edge of absorption, by 0.35 eV on average and by up to 0.6."}, "notes": ["HSE06's band edges were sought on its k-mesh, at points where the ground state's bands lie at or near their edges, and where its own levels pointed to a narrower gap. So a place that symmetry doesn't fix is usually taken from those bands, and is only rough.", "Real 4f levels can lie within the gap, and absorb light below it.", "Coordinates of k are in the reciprocal axes of the conventional cell.", "The remaining notes are on the crystal's structure and ground state.", "Dy is calculated as trivalent, with its 4f electrons held in the core, so their moment and levels are left out. Its PAW file is pslibrary's, regenerated with an added f projector that was set by agreement with VASP."], "values": {"band_gap_eV": 3.02, "gap_type": "indirect", "valence_top_at": "Γ", "conduction_bottom_at": "zone-boundary point k = (0.5, 0.5, −0.5)", "least_direct_gap_eV": 3.36, "least_direct_gap_at": "near k = (0.5, 0.39, −0.5)"}, "structure": {"cell": {"a": 7.024, "b": 12.166, "c": 8.356, "beta": 106.28}, "sites": [["Cs", "2a", 0, 0, 0], ["Cs", "4g", 0, 0.3333, 0], ["Dy", "4h", 0, 0.1667, 0.5], ["Y", "2d", 0, 0.5, 0.5], ["S", "4i", 0.2271, 0, 0.6829], ["S", "8j", 0.2278, 0.3331, 0.6829]], "relaxed_in": "r²SCAN+rVV10", "starting_structure": "a calculated one from the Alexandria database"}, "ground_state": {"method": "r²SCAN+rVV10", "program": "our DFT code", "energy_above_hull_meV_per_atom": 3, "band_gap_eV": 2.42, "magnetic_order_without_4f_moments": "none"}, "run_times": {"this_property": ["Our DFT code, HSE06 single point with band energies (12 atoms, 30 k-points, bands at 5 k-points): 3.0 min on 16 vCPUs (Intel Xeon)."]}}